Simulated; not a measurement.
{"formula": "V3NiGa4", "space_group": "Pmn2_1", "property": "relaxed structure and formation energy", "method": {"name": "r²SCAN", "program": "dft", "known_error": "On magnetic metals in our tests, it missed measured formation enthalpies by 0.08 eV per atom and volumes by 2% on average. Its competing phases and elements may have used any of our builds. Put on one zero, their energies agreed within 0.13 meV per atom in nine of ten, but about one magnetic run in fifty ended in another state."}, "notes": ["A learned potential took the relaxation's first steps, and DFT finished it. No distortion of lower symmetry was looked for, except any that an order of spins or orbitals brings, so the crystal may be unstable against one.", "The hull is built from a list of measured and predicted phases of these elements, in the same method. Most of those were relaxed by a learned potential and then loosely by DFT, which in a few left the potential's cell as it was.", "In our tests the cohesive energies of 22 transition metals missed by 0.4 eV per atom on average, and a compound carries its elements' errors in proportion.", "The states at the Fermi level are averaged over about 0.1 eV.", "A label such as V1 counts that element's sites, in the structure's order.", "The formation energy is relative to bcc V, ferromagnetic fcc Ni and α-Ga.", "Our list of phases has no other structure of this formula, so none was compared.", "r²SCAN's large moments on V made several metals' volumes over 5% too large in our tests."], "caution": "Some of these results are doubtful; see the notes after them.", "structure": {"cell": {"a": 8.532, "b": 5.255, "c": 4.952}, "sites": [["V", "2a", 0, 0.1714, 0], ["V", "4b", 0.2422, 0.6189, 0.3039], ["Ni", "2a", 0, 0.9046, 0.4571], ["Ga", "2a", 0, 0.3846, 0.5131], ["Ga", "2a", 0, 0.6575, 0.9842], ["Ga", "4b", 0.239, 0.8832, 0.7772]], "relaxed_in": "r²SCAN", "before_relaxation": {"source": "a calculated one from the Alexandria database", "space_group": "Pmn2_1", "cell": {"a": 8.495, "b": 5.276, "c": 4.995}, "sites": [["V", "2a", 0, 0.1789, 0], ["V", "4b", 0.2441, 0.6189, 0.3095], ["Ni", "2a", 0, 0.8929, 0.4412], ["Ga", "2a", 0, 0.3789, 0.5154], ["Ga", "2a", 0, 0.6596, 0.9874], ["Ga", "4b", 0.2381, 0.884, 0.7756]]}}, "values": {"formation_energy_eV_per_atom": -0.239, "energy_above_hull_meV_per_atom": 98, "cohesive_energy_eV_per_atom": 3.99, "band_gap_eV": 0.0, "states_at_fermi_level_per_eV_per_atom": 0.38, "unenhanced_sommerfeld_coefficient_mJ_per_K2_per_mol_of_atoms": 0.91, "density_g_per_cm3": 7.34, "volume_Å3_per_atom": 13.88, "magnetic_order": "antiferromagnetic", "kind_of_order_is_decided_in_this_method": true, "net_moment_μB_per_formula_unit": 0.0, "dimensions_of_bonding": 3, "is_polar": true, "nearest_neighbours_Å": {"Ni–Ga": 2.54, "V–Ga": 2.56, "Ga–Ga": 2.57}, "neighbours": {"V1": "8 Ga at 2.56 to 2.78 Å, 2 V at 2.65 Å and 2 Ni at 2.66 and 3.03 Å", "V2": "8 Ga at 2.61 to 2.96 Å, 3 V (1 at 2.65 and 2 at 2.78 Å) and 1 Ni at 2.66 Å [anticuboctahedron]", "Ni": "8 Ga at 2.54 to 2.92 Å and 4 V (3 at 2.66 and 1 at 3.03 Å) [anticuboctahedron]", "Ga1": "2 Ni at 2.54 and 2.75 Å, 6 V at 2.62 to 2.78 Å and 4 Ga (1 at 2.74, 2 at 2.88 and 1 at 2.99 Å) [anticuboctahedron]", "Ga2": "6 V at 2.56 to 2.78 Å, 4 Ga (2 at 2.57, 1 at 2.74 and 1 at 2.99 Å) and 2 Ni at 2.68 and 2.92 Å [anticuboctahedron]", "Ga3": "4 Ga (1 at 2.57, 2 at 2.77 and 1 at 2.88 Å), 2 Ni at 2.59 and 2.65 Å and 6 V at 2.62 to 2.96 Å [anticuboctahedron]"}, "lowest_mixture_of_other_formulas": [{"formula": "VGa", "space_group": "P4/mmm", "share_of_atoms": 0.562, "formation_energy_eV_per_atom": -0.301, "structure_is_by_analogy": true}, {"formula": "Ni2Ga3", "space_group": "P-3m1", "share_of_atoms": 0.312, "formation_energy_eV_per_atom": -0.426, "structure_is_from": "the Materials Project"}, {"formula": "V3Ga", "space_group": "Fm-3m", "share_of_atoms": 0.125, "formation_energy_eV_per_atom": -0.278, "structure_is_from": "our own calculations"}], "energy_above_that_mixture_meV_per_atom": 98}, "notes_on_the_results": {"notes": ["Only some starts reach its moments, and DFT often gives such a metal moments that the real one lacks, so this one's may not be real."]}, "run_times": {"relaxation_and_ground_state": ["The learned potential PET-OMat, first guess at the structure, which DFT may not use (16 atoms): 8 s on 4 vCPUs (Intel Xeon).", "r²SCAN single point, 2 runs (16 atoms): 31 s (192 k-points, light settings) and 56 s (48 k-points, spin-polarised) on 4 vCPUs (Intel Xeon).", "r²SCAN single point, 28 runs: from 18 s (16 atoms, 192 k-points, spin-polarised, light settings) to 2.2 min (32 atoms, 96 k-points, spin-polarised, light settings) on 16 vCPUs, summing to 25 min.", "r²SCAN relaxation, 4 runs: from 38 s (16 atoms, 180 k-points, 8 steps) to 3.1 min (16 atoms, 180 k-points, spin-polarised, 10 steps) on 16 vCPUs (Intel Xeon), summing to 8.2 min.", "r²SCAN single point (16 atoms, 192 k-points, spin-polarised, light settings): 3.6 min on 16 vCPUs (Intel Xeon).", "r²SCAN single point (16 atoms, 48 k-points, spin-polarised): 3.8 min on 4 vCPUs (Intel Xeon).", "r²SCAN single point with band energies (32 atoms, 200 k-points, bands at 116 k-points, spin-polarised): 3.3 min on 16 vCPUs (Intel Xeon).", "Together these used 11 vCPU-hours."]}}